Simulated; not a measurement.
{"formula": "LiZnN", "space_group": "F-43m", "property": "an insulator's gap by self-consistent GW, with excitons in the screening", "method": {"name": "QSGW with the vertex, starting from the crystal as relaxed in r²SCAN", "program": "VASP 6.6.1; our DFT code", "as_run": ["QSGW with the vertex, by VASP on top of our DFT code's G₀W₀, on the structure that r²SCAN relaxed in our DFT code, without spin–orbit coupling or phonons. Starting from HSE06, the levels and orbitals are iterated in both G and the screening, first plainly and then with the attraction between electrons and holes in the screening."], "by_quantity": ["band gap, least direct gap: QSGW with the vertex"], "in_general": "Quasiparticle self-consistent GW, with a vertex that adds the attraction between electrons and holes to its screening, and so removes most of plain QSGW's excess. A like method missed measured gaps by 0.3 eV on average over 101 crystals (Großmann and colleagues, 2025). Spin–orbit coupling and phonons, which both narrow gaps, are left out. Our DFT code calculates the first step and VASP the further cycles. Our own scripts extrapolate the first step in plane waves and k-points, add the cycles' change, corrected for their coarse mesh, and interpolate onto denser bands.", "caveats": ["The vertex's step is from 64 k-points, with 9 filled bands and 17 empty ones. The numerical error is about ±0.13 eV, its largest part from the vertex's bands and cycles."]}, "notes": ["QSGW with the vertex, by VASP on top of our DFT code's G₀W₀, on the structure that r²SCAN relaxed in our DFT code, without spin–orbit coupling or phonons. Starting from HSE06, the levels and orbitals are iterated in both G and the screening, first plainly and then with the attraction between electrons and holes in the screening.", "The attraction between electrons and holes makes the electrons screen more strongly, and that is what narrows the gap."], "structure": {"cell": {"a": 4.863}, "sites": [["Li", "4a", 0, 0, 0], ["Zn", "4b", 0.5, 0.5, 0.5], ["N", "4c", 0.25, 0.25, 0.25]], "relaxed_in": "r²SCAN", "starting_structure": "a measured one from the Crystallography Open Database"}, "values": {"band_gap_by_QSGW_with_the_vertex_in_eV": 2.44, "least_direct_gap_by_QSGW_with_the_vertex_in_eV": 2.44}, "notes_on_the_results": {"notes": ["Band gap by QSGW with the vertex: 2.44 eV, direct, at Γ.", "Between the two edge states HSE06 gives a gap of 1.90 eV, one step of GW from it gives 2.37, QSGW gives 2.79 and QSGW with the vertex gives 2.44."], "on_the_method": {"uncertainty_of_the_calculation": {"band gap": "0.13 eV"}}}, "run_times": {"this_calculation": ["Our DFT code, G₀W₀@HSE06 quasiparticle energies with their ground state, 2 runs (3 atoms, 75 bands, 100 eV screening cutoff): 19 s (8×8×8 k-mesh) and 26 s (6×6×6 k-mesh) on 4 vCPUs.", "Our DFT code, G₀W₀@r²SCAN quasiparticle energies with their ground state, 4 runs (3 atoms, 16 k-points): from 4 s (75 bands, 100 eV screening cutoff) to 14 s (974 bands, 600 eV screening cutoff) on 4 vCPUs (AMD EPYC), summing to 30 s.", "Our DFT code, r²SCAN single point with band energies (3 atoms, 7×7×7 k-mesh, bands at 34 k-points): 3 s on 4 vCPUs (AMD EPYC)."]}}